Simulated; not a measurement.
{"formula": "Rb4AgBr5", "space_group": "I4", "property": "refractive index and optical absorption", "method": {"name": "r²SCAN+rVV10 by independent particles, moved to HSE06's gap, without excitons, local fields, phonons or spin–orbit coupling", "program": "dft", "known_error": "In our tests on 54 crystals with direct gaps over 1.2 eV, it missed the refractive index measured below the gap by 3% on average, while Abbe numbers were about a quarter too high, and absorption near the edge was often only half the measured."}, "notes": ["The onsets rest on HSE06's gap, which is too narrow in such halides, and leave out excitons, which lower a real edge and so take back part of that error. In our tests on five, that gap lay from 1.5 eV under the measured edge of absorption to 0.3 above it.", "The remaining notes are on the crystal's structure and ground state.", "r²SCAN+rVV10 puts Cu's and Ag's filled d levels too high, so such a compound's gap is typically 1 to 2 eV too narrow, and can close."], "structure": {"cell": {"a": 10.385, "c": 6.763}, "sites": [["Rb", "8c", 0.0904, 0.3004, 0], ["Ag", "2a", 0, 0, 0.4443], ["Br", "2a", 0, 0, 0.0336], ["Br", "8c", 0.0901, 0.2671, 0.5015]], "relaxed_in": "r²SCAN+rVV10", "starting_structure": "a calculated one from the Alexandria database"}, "values": {"refractive_index_at_long_wavelengths": 1.68, "electronic_permittivity": 2.83, "refractive_index_at_589_nm": 1.71, "refractive_index_at_589_nm_by_polarisation": {"across c": 1.71, "along c": 1.7}, "birefringence_at_long_wavelengths": 0.013, "birefringence_at_589_nm": 0.013, "abbe_number": 33, "onset_of_direct_absorption_at_1_per_μm_eV": 4.66, "onset_above_band_gap_eV": 0.45, "onset_of_direct_absorption_at_10_per_μm_eV": 5.4, "direct_absorption_at_589_nm_per_μm": 0, "efficiency_of_an_ideal_solar_cell_0.5_μm_thick_by_direct_absorption_percent": 0.0}, "ground_state": {"method": "r²SCAN+rVV10", "program": "dft", "energy_above_hull_meV_per_atom": 54, "magnetic_order": "none"}, "notes_on_the_results": {"notes": ["Every transition is moved up by 0.88 eV, which makes the least direct gap 4.21 eV, as in HSE06. That is also its band gap.", "The transition across r²SCAN+rVV10's least direct gap, at Γ, is forbidden or nearly so: its Kane energy 2|p|²/m is under 0.01 eV. The first transition at that point whose mean Kane energy is 1 eV or more lies 0.72 eV higher.", "Direct absorption that is under 1 per μm, but can still matter in a thick piece, begins at the least direct gap of 4.21 eV.", "Some polarisation reaches 1 per μm at 4.61 eV, and at 4.92 eV all of them do, a spread of 0.32 eV. By axis, it is first reached at 4.92 eV across c and 4.61 eV along c.", "Up to 11 eV, the mean ε₂, smoothed by 0.1 eV, has peaks of 1.1 at 5.5 eV, 2.6 at 7.4 eV, 3.2 at 8.9 eV and 3.6 at 10.7 eV."]}, "run_times": {"this_property": ["HSE06 single point with band energies (10 atoms, 3×3×3 k-mesh, bands at 4 k-points): 10 s on 16 vCPUs (AMD EPYC).", "r²SCAN+rVV10 single point with independent-particle optics (10 atoms, 45 k-points, 107 bands, k·p interpolation between the k-points): 49 s on 4 vCPUs (Intel Xeon).", "r²SCAN+rVV10 single point with independent-particle optics (10 atoms, 45 k-points, 1 k-point for the optics, 25 empty bands): 71 s on 4 vCPUs (Intel Xeon).", "Together these used 11 vCPU-minutes."]}}